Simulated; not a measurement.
{"formula": "C10H10Br2Cl6N2Sn", "space_group": "P2_1/c", "property": "effective masses", "method": {"name": "r²SCAN+rVV10 without spin–orbit coupling or phonons, as the bare bands' conductivity masses, averaged over each edge's carriers at 300 K", "program": "The DFT code and BoltzTraP2 26.3.1"}, "notes": ["A carrier's mass is the harmonic mean over directions.", "The distance to the next band is the least at one k-point, among the states within 0.1 eV of the edge.", "A density-of-states mass gives the effective density of states at 300 K, and can lie under the conductivity mass where a band isn't parabolic.", "The remaining notes are on the crystal's structure and ground state.", "In a crystal of molecules, the gap in r²SCAN+rVV10 was typically 35 to 45% narrower than by G₀W₀ in our tests."], "caution": "Some of these results are doubtful; see the notes after them.", "values": {"electron_mass_mₑ": 2.2, "electron_masses_by_direction_mₑ": {"at 4° from the normal to the ab plane": 1.4, "at 4° from a": 2.6, "along b": 4.6}, "electron_density_of_states_mass_mₑ": 2.3, "effective_density_of_conduction_states_at_300_K_per_cm3": 8.5e+19, "conduction_bottom_at": "Γ", "distance_to_the_next_conduction_band_eV": 0.0, "hole_mass_mₑ": 12, "hole_masses_by_direction_mₑ": {"along b": 8.6, "at 4° from c": 14, "at 4° from the normal to the bc plane": 16}, "hole_density_of_states_mass_mₑ": 10, "effective_density_of_valence_states_at_300_K_per_cm3": 8.5e+20, "valence_top_at": "Γ", "distance_to_the_next_valence_band_eV": 0.0}, "structure": {"cell": {"a": 8.929, "b": 10.678, "c": 11.102, "beta": 118.15}, "sites": [["N", "4e", 0.2628, 0.1862, 0.4101], ["H", "4e", 0.1414, 0.1538, 0.3501], ["H", "4e", 0.2284, 0.1801, 0.7663], ["H", "4e", 0.2778, 0.7118, 0.382], ["H", "4e", 0.3915, 0.6151, 0.7988], ["H", "4e", 0.468, 0.6034, 0.6005], ["Sn", "2a", 0, 0, 0], ["C", "4e", 0.3199, 0.2195, 0.8628], ["C", "4e", 0.3613, 0.1278, 0.5285], ["C", "4e", 0.4093, 0.7402, 0.4412], ["C", "4e", 0.4714, 0.663, 0.8936], ["C", "4e", 0.4855, 0.1799, 0.9366], ["Br", "4e", 0.2606, -0.0014, 0.5782], ["Cl", "4e", 0.0536, 0.5277, 0.3022], ["Cl", "4e", 0.0926, 0.7152, 0.5731], ["Cl", "4e", 0.2897, 0.0756, 0.1357]], "relaxed_in": "r²SCAN+rVV10", "starting_structure": "a measured one from the Crystallography Open Database"}, "ground_state": {"method": "r²SCAN+rVV10", "program": "dft", "energy_above_hull_meV_per_atom": 195, "magnetic_order": "none"}, "notes_on_the_results": {"on_the_method": {"known_error": "We have no test on crystals of molecules or on bands as narrow as its holes', whose masses depend strongly on the functional, and whose real carriers often hop as small polarons."}}, "run_times": {"this_property": ["r²SCAN+rVV10 single point with band energies, 5 runs (62 atoms, 12 k-points): from 37 s (bands at 26 k-points) to 2.7 min (bands at 320 k-points) on 16 vCPUs, summing to 7.9 min.", "BoltzTraP2, band interpolation and Boltzmann transport (62 atoms, 18 bands, 348 irreducible k-points): 6 s on 4 vCPUs (AMD EPYC).", "Together these used 2.1 vCPU-hours."]}}